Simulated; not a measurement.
{"formula": "Cs6VCl8", "space_group": "Fm-3m", "property": "refractive index and optical absorption", "method": {"name": "r²SCAN+U+rVV10 by independent particles, moved to HSE06's gap, without excitons, local fields, phonons or spin–orbit coupling", "program": "dft", "known_error": "We have no test on magnets, and in our tests on 54 other crystals with direct gaps over 1.2 eV, it missed the refractive index measured below the gap by 3% on average."}, "notes": ["In a magnet one shift for all transitions is crude, and those within an ion's own shell, which colour many such crystals, are missing.", "The onsets share the error of HSE06's gap. In our tests on 44 magnetic insulators of 3d metals, HSE06 missed the measured gap, mostly an edge of absorption, by 0.7 eV on average, and was usually too wide.", "The remaining notes are on the crystal's structure and ground state.", "In our tests on five chlorides and bromides, the gap in r²SCAN with a U was up to 1.5 eV too narrow.", "r²SCAN+U+rVV10 can choose the wrong magnetic order, or give one to a crystal that really has none."], "caution": "The crystal's structure or ground state is in some doubt; see the notes after the results.", "values": {"refractive_index_at_long_wavelengths": 1.57, "electronic_permittivity": 2.47, "refractive_index_at_589_nm": 1.59, "abbe_number": 45, "onset_of_direct_absorption_at_1_per_μm_eV": 5.65, "onset_above_band_gap_eV": 2.48, "onset_of_direct_absorption_at_10_per_μm_eV": 6.7, "direct_absorption_at_589_nm_per_μm": 0, "efficiency_of_an_ideal_solar_cell_0.5_μm_thick_by_direct_absorption_percent": 0.1}, "structure": {"cell": {"a": 13.48}, "sites": [["Cs", "24d", 0, 0.25, 0.25], ["V", "4a", 0, 0, 0], ["Cl", "8c", 0.25, 0.25, 0.25], ["Cl", "24e", 0.1907, 0, 0]], "relaxed_in": "r²SCAN+U+rVV10 (U = 1 eV on V)", "starting_structure": "a guess, made by putting other elements into another crystal's structure, and relaxing or resizing it with learned potentials"}, "ground_state": {"method": "r²SCAN+U+rVV10", "program": "dft", "energy_above_hull_meV_per_atom": 86, "magnetic_order": "ferromagnetic", "kind_of_order_is_decided_in_this_method": false}, "notes_on_the_results": {"notes": ["Every transition is moved up by 0.79 eV, which makes the least direct gap 3.24 eV, as in HSE06. The band gap in HSE06 is 3.16 eV, and without phonons nothing is absorbed between the two.", "The transition across r²SCAN+U+rVV10's least direct gap, at Γ, is forbidden or nearly so: its Kane energy 2|p|²/m is under 0.01 eV. The first transition at that point whose mean Kane energy is 1 eV or more lies 2.38 eV higher.", "Direct absorption that is under 1 per μm, but can still matter in a thick piece, begins at the least direct gap of 3.24 eV.", "Up to 10 eV, the mean ε₂, smoothed by 0.1 eV, has peaks of 2.0 at 8.3 eV and 3.2 at 9.3 eV.", "Sunlight (AM1.5G) offers 1.2 mA/cm² above the band gap of 3.16 eV, of which a film 500 nm thick on a mirror, with no reflection at its front, absorbs 0.0 by direct transitions. With only the radiative loss of a perfect absorber with that gap, a film's efficiency would be 0.1%.", "The remaining notes are on the crystal's structure and ground state.", "The magnetic order is undecided, since the lowest states are too close to rank with confidence. The spins lie 9.5 Å or more apart and hardly couple, so they would be paramagnetic at all but the lowest temperatures."]}, "run_times": {"this_property": ["HSE06 single point with band energies (15 atoms, 16 k-points, bands at 2 k-points, spin-polarised): 70 s on 16 vCPUs (Intel Xeon).", "r²SCAN+U+rVV10 single point with independent-particle optics (15 atoms, 4×4×4 k-mesh, 170 bands, k·p interpolation between the k-points, spin-polarised): 2.4 min on 4 vCPUs (Intel Xeon).", "r²SCAN+U+rVV10 single point with independent-particle optics (15 atoms, 4×4×4 k-mesh, 1 k-point for the optics, 38 empty bands, spin-polarised): 47 s on 16 vCPUs (Intel Xeon).", "Together these used 41 vCPU-minutes."]}}